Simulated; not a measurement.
{"formula": "Ca5(PO4)3F", "space_group": "P6_3/m", "property": "the elastic constants, and the bulk, shear and Young's moduli", "method": {"name": "small strains, starting from the crystal as relaxed in LAK", "program": "VASP 6.6.1", "run_in": "LAK", "as_run": ["VASP strained the relaxed crystal, in LAK."], "in_general": "The cell is strained slightly along each independent direction, its atoms are relaxed, and the elastic constants are read from the stresses, in the ground state's own method and magnetic order. The moduli are Hill's means for a dense polycrystal at 0 K. They say how a perfect crystal gives at first, and nothing of when it yields or breaks. Our DFT code, VASP or ABINIT gives the forces and stresses, and our own scripts fit the constants to them. Outside our DFT code they also relax the atoms, and they correct VASP's stress for its cutoff."}, "notes": ["VASP strained the relaxed crystal, in LAK."], "caution": "Some of these results are doubtful; see the notes after them.", "values": {"bulk_modulus_in_GPa": null, "shear_modulus_in_GPa": null, "Young's_modulus_in_GPa": null}, "structure": {"cell": {"a": 9.382, "c": 6.883}, "sites": [["Ca", "4f", "1/3", "2/3", 0.0011], ["Ca", "6h", 0.0058, 0.2479, 0.25], ["P", "6h", 0.3978, 0.3684, 0.25], ["O", "6h", 0.158, 0.6743, 0.25], ["O", "6h", 0.5333, 0.1211, 0.25], ["O", "12i", 0.0852, 0.3413, 0.5702], ["F", "2a", 0, 0, 0.25]], "relaxed_in": "LAK", "starting_structure": "a measured one from the Crystallography Open Database"}, "notes_on_the_results": {"notes": ["Stiffness: a strain of about 1% moves atoms by up to 0.15 Å, too far for the stresses to be taken as linear in it, so there are no reliable elastic constants. The crystal is very soft along that motion, or unstable. Atoms of the site O3 move furthest, one of them roughly along [21−1], under the strain ε₁ = −1%, ε₄ = −1.5% (x along a and y in the plane of a and b).", "A linear fit to the stresses all the same gives, in GPa, C₁₁ = 161, C₁₂ = 55.0, C₁₃ = 68.5, C₃₃ = 202, C₄₄ = 30.6 (atoms relaxed under strains of about 1%, x along a and y in the plane of a and b). Hill's mean of those gives a bulk modulus of 99.9 GPa and a shear modulus of 43.1 GPa. These numbers may be far off, and don't count as results."]}, "run_times": {"this_calculation": ["The learned potential PET-OMat, finite-difference Hessian to precondition DFT's relaxation, 4 runs (42 atoms): 12 to 18 s each on 4 vCPUs (Intel Xeon), summing to 60 s.", "VASP, LAK relaxation in a fixed cell for the elastic constants, 2 runs (42 atoms, 45 k-points): 11 min (3 steps) and 23 min (4 steps) on 16 vCPUs (AMD EPYC).", "VASP, LAK relaxation in a fixed cell for the elastic constants, 2 runs (42 atoms, 45 k-points): 44 min (11 steps) and 66 min (12 steps) on 32 vCPUs.", "Together these used 68 vCPU-hours."]}}